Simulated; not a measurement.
{"fragment": "SiH2CH3", "formula": "SiCH5", "covered_by": "Nb*, 26 in the cell, or 16.9 a nm²", "face": "NbSi₂(10-12)", "about": "Part of a network of reactions for the thermal atomic layer deposition of NbSi2 on itself. The slab was cut from the crystal at rev-vdW-DF2's lattice (a = 4.810, c = 6.607 Å), and is 7.6 Å thick, with its lowest 52% of atoms held and Si outermost. In rev-vdW-DF2 it had the lowest surface energy, by only 1 to 3%, of 24 endings of 6 low-index faces that aren't polar, each in its smallest cell, at chemical potentials midway between those of the film's equilibria with its two neighbouring solids. In rev-vdW-DF2's tests of this slab with Cl, CO and an adatom, a finer k-mesh than the energies' moved an energy of adsorption by up to 0.006 eV (0.5%), a wider cell (where the site was the same) by 0.01 eV (1.0%), and more held layers by 0.03 eV (2.5%), where the percentages are of those energies' mean size.", "method": "Plane-wave PAW DFT in our DFT code. rev-vdW-DF2 made the structures and vibrations, from starts that learned potentials proposed, and r²SCAN+rVV10, optB88-vdW and RPBE are single points on those structures. optB88-vdW is close kin to rev-vdW-DF2, so their agreement shows little. RPBE has no dispersion, so it binds large fragments too weakly, to the slab and to each other. A star marks what is adsorbed. Energies are electronic, with no zero-point energy unless they say so. PET-MAD ran with D3 dispersion. The slab is Nb27Si60, with its lowest 45 atoms held, in a cell of 1.53 nm² by 27.5 Å, with a dipole correction. Its k-mesh is 2×2 shifted for structures and 3×3 shifted for energies, which are extrapolated from a Gaussian smearing of 0.2 eV. Each energy had a search for lower electronic states. rev-vdW-DF2's also tested for a magnet, and the other methods have spin only where it found one. In a bond or a structure the slab's atoms are marked (s) and the layer's (l), and z is from the slab's highest atom under the layer alone. Atoms count as bonded within 1.22 times the sum of their covalent radii plus 0.1 Å, and hollows of different stacking aren't told apart. Wavenumbers are with the slab held still, so by the reduced mass the stretch of a bond to one of its atoms is too low, by up to about half where that atom is much the lighter. The layer is held still too, so the stretch of a heavy atom's bond to one of its light atoms can be several times too low. The layer serves as the surface. Its atoms stay near their places in the lowest arrangement found in which all touch the slab, and none of the slab's moves by over about 1.8 Å. Each energy is taken against that layer alone. Whatever the equation names is added to the whole layer. Whether such a layer would form, or last at a process's temperature, isn't tested here.", "the_layer_alone_in_rev-vdW-DF2": {"copies_by_their_bonds": {"Nb to 1 Si": 9, "Nb to 1 Nb and 2 Si": 4, "Nb to 2 Nb and 5 Si": 3, "Nb to 1 Nb and 3 Si": 3, "Nb to 3 Nb and 4 Si": 3, "Nb to 2 Nb and 3 Si": 2, "Nb to 1 Nb and 1 Si": 1, "Nb to 2 Nb and 4 Si": 1}, "contacts_of_bonding_length_between_copies": {"Nb–Nb": 82}, "it_rebuilds_the_face": "It moves atoms of the slab by up to about 1.8 Å."}, "known_errors": ["Against 9 binding energies of H, O and small molecules on Ru, Rh and Ir, derived from measurements, the mean absolute error was 0.33 eV (29% of the mean size) in rev-vdW-DF2, 0.49 (43%) in r²SCAN+rVV10, 0.33 (29%) in optB88-vdW and 0.29 (25%) in RPBE. In rev-vdW-DF2, all of them were too strong. RPBE's error is mostly that of NH₃ and two alkanes, which it binds too weakly or not at all. In rev-vdW-DF2, 7 differences between them of over 0.2 eV (0.61 on average) were 25% off, and 100% had the right sign. So rev-vdW-DF2 missed our pass mark (0.2 eV and 25%, with differences under 50% off and 85% right in sign). Trends between faces are barely tested. No measured case had a halogen, a precursor or a large ligand, or was on Mo or a compound.", "That check is of clean faces. Among spectators only two values were checked, water's binding among O on Ru and CO's barrier to burning among O on Rh (with 0.44 of a layer, against the measured 0.5), and the mean absolute error was 0.18 eV (20% of the mean size) in rev-vdW-DF2, 0.33 (37%) in r²SCAN+rVV10, 0.18 (21%) in optB88-vdW and 0.27 (30%) in RPBE. These are too few for a pass.", "A lower arrangement may exist. A fragment that is no step's reactant has seldom had such a start.", "Of 161 random states and tops on covered faces, a search twice as long from another seed found one lower by over 0.1 eV for 29 (18%), by 1.12 eV at most, and only a higher one for 25. It found one for 1 of the 2 that had none.", "In 14 random cases with no spin in the narrower cells, VASP's r²SCAN+rVV10 gave the saddles' heights over their two ends within 0.008 eV of this program's on average (1.0% of their mean size), and 0.04 eV at worst."], "search": "The learned potential PET-MAD relaxed 40 starts, and then 16 changes to the lowest. Another learned potential relaxed the lowest again, with more starts. DFT relaxed 5 of the proposed structures.", "reaction": "CH4(g) + SiH4(g) → SiH2CH3* + 1.5 H2(g)", "its_energy_eV": {"covered": {"rev-vdW-DF2": -2.02, "r²SCAN+rVV10": -2.2, "optB88-vdW": -1.91, "RPBE": -1.16, "range": "1.04 eV, 57% of their mean size (0.29 eV without RPBE)", "signs": "agree"}, "clean": {"rev-vdW-DF2": -0.85, "r²SCAN+rVV10": -0.88, "optB88-vdW": -0.64, "RPBE": -0.07}}, "rise_from_the_clean_face_eV": {"rev-vdW-DF2": -1.17, "r²SCAN+rVV10": -1.32, "optB88-vdW": -1.27, "RPBE": -1.09, "range": "0.23 eV, 19% of their mean size (0.15 eV without RPBE)", "signs": "agree"}, "in_rev-vdW-DF2": {"bonded": "C to 1 Nb; H to 1 Nb (×3); Si to 4 Nb", "bonded_on_the_clean_face": "Si to 2 Nb and 2 Si; H to 1 Nb (×2)", "bonds_to_the_slab_Å": {"C1–Nb(l)": [2.69], "H4–Nb(l)": [2.19], "Si5–Nb(l)": [2.56, 2.66, 2.72, 2.72], "H6–Nb(l)": [2.09], "H7–Nb(l)": [1.97]}, "own_bonds_Å": {"C1–H2": 1.1, "C1–H3": 1.1, "C1–H4": 1.13, "C1–Si5": 1.94, "Si5–H6": 1.62, "Si5–H7": 1.75}, "bader_charge_e": -0.9, "bader_charges_e": {"C1": -0.71, "H2": 0.04, "H3": 0.04, "H4": -0.06, "Si5": 1.0, "H6": -0.65, "H7": -0.57}, "work_function_eV": {"the_layer_alone": 4.13, "with_it": 4.02}, "wavenumbers_cm-1": "123 135 155 211 243 318 483 565 606 713 749 772 1027 1281 1292 1319 1414 1432 2645 2954 3021", "structure_Å": "C1 0.00 0.00 3.68; H2 -0.79 -0.39 4.34; H3 0.88 0.26 4.28; H4 -0.43 0.99 3.35; Si5 0.43 -1.38 2.39; H6 0.89 -2.58 3.40; H7 -1.18 -2.06 2.23; Nb(l) -0.17 0.97 1.18; Nb(l) 2.43 -3.21 2.13; Nb(l) 1.64 -1.12 0.16; Nb(l) -1.36 -1.30 0.42"}, "doubts": ["Some of these results are doubtful; see the notes after them."], "notes_on_the_results": {"doubts": ["SiH2CH3* moves an atom of the slab or the layer by 1.55 Å, so it doesn't simply lie on the face as that was cut.", "In rev-vdW-DF2 4 of 5 starts of SiH2CH3* didn't stay as they were. The lowest of those became SiHCH3* + H*, 0.54 eV below the given state, which may be short-lived.", "The layer itself may not last. In rev-vdW-DF2 a structure of it in which one of the slab's atoms left its site lay 1.15 eV lower, and was set aside."]}, "run_times": ["a search for a fragment's layers with the learned potential PET-MAD (117 atoms): 2,998 s on 16 vCPUs (AMD EPYC).", "anneals by molecular dynamics, and relaxations with a learned potential, and not DFT (113 atoms): 100 s on one shared H100.", "relaxations with a learned potential, and not DFT, 2 runs (113 to 120 atoms): 2 to 29 s each on one shared H100.", "rev-vdW-DF2 relaxation of a slab in our DFT code, 10 runs (113 to 120 atoms): 232 to 1,247 s each on 16 vCPUs (AMD EPYC, Intel Xeon).", "rev-vdW-DF2 single point on a slab in our DFT code, with a search for lower electronic states, 6 runs (113 to 120 atoms): 34 to 1,297 s each on 16 vCPUs (AMD EPYC, Intel Xeon).", "a search for a fragment's poses with the learned potential PET-MAD (120 atoms): 364 s on 16 vCPUs (Intel Xeon).", "r²SCAN+rVV10 single point on a slab in our DFT code, with a search for lower electronic states, 3 runs (113 to 120 atoms): 300 to 570 s each on 16 vCPUs (AMD EPYC, Intel Xeon).", "optB88-vdW single point on a slab in our DFT code, with a search for lower electronic states, 3 runs (113 to 120 atoms): 103 to 182 s each on 16 vCPUs (AMD EPYC, Intel Xeon).", "RPBE single point on a slab in our DFT code, with a search for lower electronic states, 3 runs (113 to 120 atoms): 81 to 103 s each on 16 vCPUs (AMD EPYC, Intel Xeon).", "rev-vdW-DF2 force constants of an adsorbate by finite differences in our DFT code, 2 runs (120 atoms): 357 to 1,133 s each on 16 vCPUs (AMD EPYC, Intel Xeon)."]}